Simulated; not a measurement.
{"formula": "BeSiN2", "space_group": "Pna2_1", "property": "point defect", "of": {"defect": "N on Si's site"}, "method": {"name": "HSE06 supercell at one k-point, with the atoms held where r²SCAN left them after a search in PBEsol, and corrected for its size", "program": "VASP 6.6.1, with our DFT code for the band gap and the permittivities, and pydefect 0.10.1 for the correction", "known_error": "This sort of defect wasn't checked systematically, but donors' levels deeper than 0.1 eV were 0.3 eV from measured ones on average, and anion vacancies' 0.5 eV."}, "notes": ["Charges from +1 to −3 were calculated, in a supercell of 128 atoms whose images lie 11.0 Å apart. There, at one mean-value k-point, away from Γ, VASP relaxed 17 defect structures with PBEsol, and then, with r²SCAN, the best at each charge that the defect held. A relaxation stops, often at its first step in the second functional, once it is predicted to gain under 4 meV more in the first or 8 meV in the second, and that gain is counted. One that runs out of steps may have up to 50 meV left. The size correction (after Kumagai and Oba) uses a static permittivity of 8.0 to 9.1 by axis.", "Only the nearest neighbours are listed, so longer bonds may be left out.", "The remaining notes are on the crystal's structure and ground state.", "The gap in r²SCAN is typically 20 to 30% too narrow, by our tests."], "caution": "Some of these results are doubtful; see the notes after them.", "structure": {"cell": {"a": 4.971, "b": 5.741, "c": 4.673}, "sites": [["Be", "4a", 0.083, 0.1253, 0], ["Si", "4a", 0.0851, 0.6251, -0.0003], ["N", "4a", 0.0847, 0.1281, 0.3795], ["N", "4a", 0.0791, 0.6221, 0.374]], "relaxed_in": "r²SCAN", "starting_structure": "a measured one from the Crystallography Open Database"}, "values": {"host_band_gap_eV": 6.5, "stable_charges": null, "transition_levels": [{"charges": "+1/0", "above_valence_band_eV": 2.8, "below_conduction_band_eV": 3.7}, {"charges": "0/-1", "above_valence_band_eV": 3.4, "below_conduction_band_eV": 3.11}, {"charges": "-1/-2", "above_valence_band_eV": 4.61, "below_conduction_band_eV": 1.89}, {"charges": "-2/-3", "above_valence_band_eV": 4.79, "below_conduction_band_eV": 1.71}]}, "ground_state": {"method": "r²SCAN", "program": "our DFT code", "energy_above_hull_meV_per_atom": 0, "magnetic_order": "none"}, "notes_on_the_results": {"notes": ["VASP then ran HSE06 on five of the defect's structures and on the perfect cell, with the atoms held. Those are the states that were stable in r²SCAN or might become so, and the hybrid hasn't tested any other charge. The valence-band top is the perfect cell's highest level, moved by r²SCAN's step from its k-point to the true top, and the gap of 6.5 eV is HSE06's by our DFT code.", "The study in r²SCAN has these doubts. A separate search, for the crystal's doping limits, found this defect lower, with a formation energy at the valence-band top of 26.91 eV at a charge of −4 and 33.36 eV at −5. So which charges are stable isn't settled, nor is any level or energy that this undercuts. The hybrid ran only on its structures, so a level beside a charge of −4 and −5 isn't settled here either.", "As the Fermi level rises through the gap, the defect's charge seems to go from +1 to 0, then −1, then −2, then −3. (+1/0) lies 2.80 eV above the valence-band top and 3.70 eV below the conduction-band bottom. (0/−1) lies 3.40 eV above the valence-band top and 3.11 eV below the conduction-band bottom. (−1/−2) lies 4.61 eV above the valence-band top and 1.89 eV below the conduction-band bottom. (−2/−3) lies 4.79 eV above the valence-band top and 1.71 eV below the conduction-band bottom.", "Counting from the valence-band top, the study from r²SCAN's energies, in the same gap, has (+1/0) at 2.77 eV; (0/−1) at 3.59 eV; (−1/−2) at 4.49 eV; (−2/−3) at 4.93 eV.", "At a charge of +1, it has 4 N at 1.52 to 1.55 Å, where Si had 4 N at 1.74 Å. At a charge of 0, with one unpaired electron and 82% of the atoms' spin on two N, it has 3 N at 1.48 Å, where Si had 4 N at 1.74 Å. At a charge of −1, it has 3 N at 1.51 to 1.54 Å, where Si had 4 N at 1.74 Å. At a charge of −2, with one unpaired electron and 70% of the atoms' spin on one N, it has 2 N at 1.47 to 1.51 Å, where Si had 4 N at 1.74 Å, and lies 0.5 Å off the site, and one N atom has moved 0.7 Å away from the defect's site. At a charge of −3, it has 2 N at 1.55 Å, where Si had 4 N at 1.74 Å, and lies 0.9 Å off the site, and one N atom has moved 0.7 Å away from the defect's site.", "The charge −2 is stable by only 0.09 eV, which is within this method's error, so it may not be stable at all. HSE06 often makes so wide a gap too narrow, by a few tenths of an eV or, in the widest, by over 2 eV, so levels may lie further from one edge or both than is given, and one just inside the true gap may be missed."]}, "run_times": {"this_property": ["Our DFT code, r²SCAN single point (16 atoms, 72 k-points): 4 s on 4 vCPUs (AMD EPYC).", "Our DFT code, HSE06 single point with band energies (16 atoms, 54 k-points, bands at 3 k-points): 18 s on 16 vCPUs (AMD EPYC).", "Our DFT code, r²SCAN single point with band energies (16 atoms, 180 k-points, bands at 4 k-points): 16 s on 4 vCPUs (AMD EPYC).", "Our DFT code, r²SCAN DFPT Γ-point phonons, permittivity and Born charges with their ground state (16 atoms, 72 k-points, further k-points of its own for the field's response): 11 s on 16 vCPUs (AMD EPYC).", "pydefect, finite-size charge corrections, 22 runs: 2 to 3 s each on 4 vCPUs (Intel Xeon), summing to 47 s.", "Its runs, timed or not, include those on the perfect crystal, and the semilocal search for the defect's structures."]}}